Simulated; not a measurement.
{"formula": "Sr2IrSi3", "space_group": "Fmmm", "property": "surface energy and work function", "of": {"face": "(0 0 1)", "terminations": ["2 Sr, with 2 Si at 1.22 Å beneath it as cut", "2 Si, with IrSi at 1.19 Å beneath it as cut"]}, "method": {"name": "r²SCAN on a slab", "program": "dft", "known_error": "In our r²SCAN tests, work functions were 0.2 eV too low on average and up to 0.7 (37 faces of 16 crystals), and five elements' mean surface energies within 21% of measurement; compounds' are untested."}, "notes": ["The surface stress is rough: in our test on one face of a metal, it went from 0.8 to 1.9 N/m with the mesh and the thickness.", "The cut breaks 25.6 Sr–Si (3.31 to 3.43 Å), 10.2 Sr–Sr (4.12 Å), 5.1 Si–Si (2.44 Å) and 5.1 Sr–Ir (3.32 Å) bonds per nm², for the two new faces together.", "The slab's two sides differ, so its energy and stress are their means, and any pair of numbers is in the order of the terminations.", "The slab is bare and stoichiometric. A learned potential (PET-OMat) chose its cut and starting positions, from which r²SCAN relaxed it, with its middle held. A reconstruction may have been missed, and no other thickness was tried.", "The values leave out spin–orbit coupling."], "caution": "Some of these results are doubtful; see the notes after them.", "structure": {"cell": {"a": 8.251, "b": 9.47, "c": 14.265}, "sites": [["Sr", "8f", 0.25, 0.25, 0.25], ["Sr", "8h", 0, 0.2453, 0], ["Ir", "8i", 0, 0, 0.1661], ["Si", "8i", 0, 0, 0.3286], ["Si", "16n", 0.2442, 0, 0.0855]], "relaxed_in": "r²SCAN", "starting_structure": "a calculated one from the Alexandria database", "slab": {"atoms": 24, "thickness_A": 14.3, "surface_cell": {"a": 6.28, "b": 6.28, "gamma": 97.9}}}, "values": {"mean_surface_energy_J_per_m2": 1.21, "work_function_eV": [2.2, 4.86], "mean_tensile_surface_stress_averaged_over_directions_N_per_m": -0.4, "outer_atoms_move_out_from_slab_middle_A": [{"Sr": -0.24}, {"Si": -0.23}]}, "ground_state": {"method": "r²SCAN", "program": "dft", "energy_above_hull_meV_per_atom": 54, "magnetic_order": "none"}, "notes_on_the_results": {"notes": ["Those differ slightly, which adds to the error of any difference between the runs, and can by itself fail a check.", "Another cut of this face gives 1.11 J/m²."]}, "run_times": {"this_property": ["The learned potential PET-OMat, first guess at the structure, which DFT may not use (12 atoms): 11 s on 4 vCPUs (AMD EPYC).", "The learned potential PET-OMat, screening and relaxations of candidate slabs, 3 runs (at most 112 atoms): from 38 s (1 face) to 4.5 min (13 faces) on 16 vCPUs (AMD EPYC), summing to 5.8 min.", "r²SCAN relaxation in a fixed cell, 4 runs (cell with vacuum): from 33 s (48 atoms, 20 k-points, 5 steps) to 2.1 min (36 atoms, 25 k-points, 4 steps) on 16 vCPUs, summing to 4.1 min.", "r²SCAN single point, 7 runs: from 18 s (24 atoms, 81 k-points, cell with vacuum) to 61 s (24 atoms, 420 k-points) on 16 vCPUs, summing to 4.1 min.", "r²SCAN single point (36 atoms, 49 k-points, cell with vacuum): 85 s on 16 vCPUs (Intel Xeon).", "Together these used 4.1 vCPU-hours.", "These runs were for 4 cuts of its faces together."]}}